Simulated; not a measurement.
{"formula": "TiNbB4", "space_group": "Immm", "property": "optical response and colour of a metal", "method": {"name": "r²SCAN", "program": "dft", "known_error": "In our tests on 21 metals, its reflectance near 633 nm missed the measured one by 4 percentage points in the median, but by 19 to 28 in copper, TiN and AuAl₂, and in an earlier test by 38 in VN."}, "notes": ["The spectrum is that of independent particles, without local fields or spin–orbit coupling. The free electrons' damping isn't calculated, but taken as 0.1 eV. The transitions between bands are smeared by 0.1 eV, and their lifetimes, which would smooth peaks and dips, are left out.", "A reflectance is a flat surface's at normal incidence, and the colour is that of its mirror reflection in daylight. They and ε are means over polarisations. The film is free-standing and has that mean ε, and the sunlight is AM1.5G. The sphere is far smaller than the wavelength, and a value for a range is a mean over photon energy.", "The lowest plasmon is taken as the first energy at which ε₁ rises through zero with an ε₂ under 2, or under 5 if that zero is sharp. The strongest peak of energy loss can lie far higher. Over 8 eV ε₁ often grazes zero, so the plasmon can be many eV wide, and another zero could have counted. Its energy hasn't been tested against measurement."], "values": {"unscreened_plasma_energy_of_free_electrons_eV": 6.67, "least_unscreened_plasma_energy_over_polarisations_eV": 6.47, "polarisation_of_plasmon_and_onset": "none, as they are those of the mean ε", "lowest_plasmon_eV": 23.09, "interband_onset_eV": null, "reflectance_percent": {"450 nm": 47, "550 nm": 51, "633 nm": 59, "650 nm": 60}, "permittivity_at_633_nm": {"ε1": -6.4, "ε2": 16}, "interband_ε2": {"0.5 eV": 46, "0.75 eV": 33, "1 eV": 27, "1.25 eV": 22, "1.5 eV": 19, "2 eV": 15, "3 eV": 13, "5 eV": 9.9}, "plasmonic_quality_−ε1/ε2_at_633_nm": 0.39, "colour_CIELAB": {"L*": 77, "a*": 5, "b*": 5, "C*": 7}, "sunlight_absorbed_by_an_opaque_piece_percent": 37, "daylight_through_a_10_nm_film_percent": 31, "width_of_hyperbolic_range_eV": 0.0, "absorption_of_a_small_sphere_in_water_um2_per_um3": {"400 to 700 nm": 17, "700 to 1350 nm": 5.3}, "mean_interband_ε2_from_800_to_2500_nm": 28}, "structure": {"cell": {"a": 3.068, "b": 5.312, "c": 6.541}, "sites": [["Ti", "2a", 0, 0, 0], ["Nb", "2c", 0.5, 0.5, 0], ["B", "8l", 0, 0.3336, 0.2523]], "relaxed_in": "r²SCAN", "starting_structure": "a calculated one from the Alexandria database"}, "ground_state": {"method": "r²SCAN", "program": "dft", "energy_above_hull_meV_per_atom": 0, "magnetic_order": "none"}, "notes_on_the_results": {"notes": ["The free electrons' plasma energy is 6.67 eV (6.5 along a, 6.8 along b and 6.8 along c). The mean ε₁ first rises through zero at 2.44 eV, but with an ε₂ of 13 that is too damped to count as a plasmon. The lowest zero that is sharp, or has little loss, is the plasmon at 23.09 eV.", "The mean ε₂ of the transitions between bands is already over 1 at 0.3 eV, the lowest energy that is looked at, so no onset is given. A clear window, in which it stays under 1 just above the plasmon, is looked for only where the plasmon lies under 5 eV.", "At 633 nm, depending on the polarisation, it reflects 57% along a, 56% along b and 64% along c, a contrast of 8 points.", "The absorption of a small sphere of it in water has no strong, clear peak between 0.5 and 5 eV, but rises to 44 μm² per μm³ by 5 eV. The sphere's plasmon needs ε₁ near −3.5 and a small ε₂.", "From 5.11 eV to 7.27 eV, ε₁ is negative for one polarisation and positive for another, and that is the widest of several such stretches. But to count as hyperbolic it has to be larger in size than ε₂ in both, and no such range is 0.05 eV wide. Within that stretch it comes nearest at 5.60 eV, where ε is 2.3 + 7.4i along a, 2.6 + 7.4i along b and −1.5 + 9.6i along c."]}, "run_times": {"this_property": ["r²SCAN single point with independent-particle optics (6 atoms, 1,152 k-points, 51 bands, k·p interpolation between the k-points): 42 s on 4 vCPUs (AMD EPYC)."]}}